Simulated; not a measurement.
{"formula": "Cu4OF5", "space_group": "Pmn2_1", "property": "magnetic moments under pressure", "method": {"name": "r²SCAN, from cells of slightly less and more volume with the shape and atoms relaxed, at 0 K", "program": "dft", "known_error": "In our tests of r²SCAN on three strongly magnetic metals, the net moment's fall with pressure was within 12% of the measured one in two of them, but three times too small in YFe₂, and in 29 crystals whose d ln m/d ln V was 1 or more, another meta-GGA found no magnetic order in half, and typically differed by a factor of two in the rest."}, "notes": ["The remaining notes are on the crystal's structure and ground state.", "r²SCAN binds monovalent Cu in oxides too weakly against divalent Cu and the metal, by about 0.1 eV for each Cu atom in our test against measurement. So it makes Cu₂O unstable against CuO and Cu, though the real one is stable.", "Without a U, r²SCAN can turn an insulating oxide or halide with moments into a metal.", "r²SCAN can give a metal moments that are too large, or that the real one lacks, and can choose the wrong order."], "caution": "Some of these results are doubtful; see the notes after them.", "values": {"log_moment_slope_with_log_volume": 0.07, "hydrostatic_bulk_modulus_GPa": 66.1}, "structure": {"cell": {"a": 6.771, "b": 5.009, "c": 6.816}, "sites": [["Cu", "2a", 0, 0.0046, 0], ["Cu", "2a", 0, 0.0062, 0.4795], ["Cu", "4b", 0.1988, 0.5429, 0.2813], ["O", "2a", 0, 0.8102, 0.2408], ["F", "2a", 0, 0.177, 0.7358], ["F", "4b", 0.2318, 0.3037, 0.0472], ["F", "4b", 0.2436, 0.7923, 0.9162]], "relaxed_in": "r²SCAN", "starting_structure": "a calculated one from the Alexandria database"}, "ground_state": {"method": "r²SCAN", "program": "dft", "energy_above_hull_meV_per_atom": 91, "magnetic_order": "ferromagnetic"}, "notes_on_the_results": {"notes": ["With 2% less and more volume (steps of 0.02 in ln V), and the shape and atoms relaxed, in the same magnetic order, the pressure changes by +1.43 and −1.22 GPa, which is a bulk modulus of 66.1 GPa. Each 1% of volume changes a by 0.90%, b by 0.22% and c by −0.12%.", "The integral of the spin density's size, which is 0.32 μB per atom, changes by −0.13% when squeezed and by +0.14% when stretched, so d ln m/d ln V is 0.07. The net moment doesn't change.", "Its elastic constants didn't settle whether the structure is mechanically stable, and these results are for it with its symmetry kept.", "The remaining notes are on the crystal's structure and ground state.", "The crystal's relaxation began in space group Pmmn with 20 atoms in the primitive cell, and didn't keep that symmetry."]}, "run_times": {"this_property": ["r²SCAN relaxation in a fixed cell, 7 runs (20 atoms, 350 k-points, spin-polarised): from 87 s (1 step) to 6.5 min (5 steps) on 16 vCPUs (Intel Xeon), summing to 31 min."]}}